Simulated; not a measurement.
{"material": "amorphous Y₀.₆Mg₀.₄O₁.₃ on GaN", "family": "amorphous insulators on GaN and silicon carbide", "design": {"channel": "GaN", "host": "Y", "guest": "Mg", "share": 0.4, "nitrogen": 0}, "what": "one periodic stack of amorphous Y₀.₆Mg₀.₄O₁.₃ and GaN(0001), with two interfaces", "formula": "Ga120Mg20Y30H18N120O74", "method": "Quenched from the melt with the learned potential PET-MAD, and partly relaxed in r²SCAN with the channel's inner planes held. The barriers use this stack's line-up, HSE06 edges for the channel, and dielectric-dependent PBE0 edges for the vibrating glass. The channel is two mirrored halves, whose backs are capped with hydrogen and face each other across a gap.", "check_against_measurements": {"summary": "Barriers for holes were compared with 18 photoemission values from three groups, mostly of simple oxides on GaN. A change of insulator within one group's values was 0.63 eV off, against 1.03 eV for predicting no change, but among the metal oxides alone it was hardly better than predicting no change. Barriers for electrons failed the same check (1.6 eV off, no better than no change), and oxynitrides, the interface's own dipole and the other properties are unchecked.", "properties": {"barrier for holes": {"bar": "missed, with an error in a change of 0.63 eV, where 0.5 was allowed and predicting no change gives 1.03", "least_change_taken_as_resolved": "0.65 eV"}}, "failed": {"barrier for electrons": "an error in a change of 1.63 eV, against a bar of 0.50 and 1.60 for predicting no change"}}, "known_limit": "Against 12 measured cases on GaN and SiC, ten of this method's conduction edges were within about 0.8 eV, as often high as low. MgO's was about 3 eV too low, and that of an oxide of Al and Ti 1.5 eV too high. So a change in the barrier for electrons between insulators was no better than predicting none.", "caveats": ["By our own rule, a cell is partly crystallised if its cations' strongest Bragg peak is over half a perfect crystal's. Glassy ones have 0.15 to 0.4 of it, and some lie between.", "The hybrid's gaps of these glasses can miss those of real films by about 2 eV either way. Silica's is 9.9 eV against a measured 8.9 (Afanas'ev and Stesmans, 2000), and MgO's barriers on GaN are 2.3 eV for holes and 0.1 for electrons, against a measured 1.2 and 2.8 (Supardan and colleagues, 2019)."], "quench_ps": 13.8, "partly_crystallised": false, "strongest_bragg_peak_of_the_cations": 0.349, "barriers_ev": {"electrons": 1.248, "holes": 1.177}, "r2scan_gap_at_one_k_point_ev": 1.698, "largest_force_left_ev_angstrom": 0.047, "structure_from_learned_potential": {"lattice_angstrom": [[9.567, 5.524, 0.0], [-9.567, 5.524, 0.0], [0.0, 0.0, 47.532]], "sites_fractional": [["Ga", 0.0001, 0.503, 0.5907], ["Ga", 0.1675, 0.8347, 0.583], ["Ga", 0.0039, 0.0048, 0.5918], ["Ga", 0.1663, 0.3359, 0.59], ["Ga", 0.3372, 0.6689, 0.5925], ["Ga", 0.3374, 0.1701, 0.5907], ["Ga", 0.5011, 0.5002, 0.5925], ["Ga", 0.6676, 0.8371, 0.5892], ["Ga", 0.498, 0.9998, 0.5893], ["Ga", 0.6739, 0.3416, 0.5926], ["Ga", 0.8317, 0.6678, 0.5913], ["Ga", 0.8343, 0.1684, 0.5829], ["N", 0.1702, 0.6682, 0.5768], ["N", 0.3332, 0.0028, 0.5756], ["N", 0.1691, 0.1691, 0.5772], ["N", 0.3345, 0.5023, 0.5775], ["N", 0.4994, 0.8341, 0.5764], ["N", 0.5048, 0.3348, 0.5774], ["N", 0.6666, 0.6689, 0.5772], ["N", 0.8384, 0.0029, 0.576], ["N", 0.6668, 0.1696, 0.577], ["N", 0.8359, 0.5048, 0.5768], ["N", 0.9998, 0.8362, 0.5771], ["N", 0.0, 0.3372, 0.5759], ["Ga", 0.1677, 0.6652, 0.5352], ["Ga", 0.3346, 0.0021, 0.5345], ["Ga", 0.1672, 0.1669, 0.5361], ["Ga", 0.3346, 0.5008, 0.5364], ["Ga", 0.4993, 0.8325, 0.5357], ["Ga", 0.501, 0.3342, 0.5364], ["Ga", 0.666, 0.6658, 0.5362], ["Ga", 0.834, 0.9988, 0.5347], ["Ga", 0.6652, 0.1678, 0.5352], ["Ga", 0.8331, 0.5003, 0.536], ["Ga", 0.9979, 0.8334, 0.5352], ["Ga", 0.0018, 0.3354, 0.5347], ["N", 0.0, 0.5, 0.5222], ["N", 0.1667, 0.8333, 0.5222], ["N", 0.0, 0.0, 0.5222], ["N", 0.1667, 0.3333, 0.5222], ["N", 0.3333, 0.6667, 0.5222], ["N", 0.3333, 0.1667, 0.5222], ["N", 0.5, 0.5, 0.5222], ["N", 0.6667, 0.8333, 0.5222], ["N", 0.5, 0.0, 0.5222], ["N", 0.6667, 0.3333, 0.5222], ["N", 0.8333, 0.6667, 0.5222], ["N", 0.8333, 0.1667, 0.5222], ["Ga", 0.0, 0.5, 0.481], ["Ga", 0.1667, 0.8333, 0.481], ["Ga", 0.0, 0.0, 0.481], ["Ga", 0.1667, 0.3333, 0.481], ["Ga", 0.3333, 0.6667, 0.481], ["Ga", 0.3333, 0.1667, 0.481], ["Ga", 0.5, 0.5, 0.481], ["Ga", 0.6667, 0.8333, 0.481], ["Ga", 0.5, 0.0, 0.481], ["Ga", 0.6667, 0.3333, 0.481], ["Ga", 0.8333, 0.6667, 0.481], ["Ga", 0.8333, 0.1667, 0.481], ["N", 0.1667, 0.6667, 0.4675], ["N", 0.3333, 1.0, 0.4675], ["N", 0.1667, 0.1667, 0.4675], ["N", 0.3333, 0.5, 0.4675], ["N", 0.5, 0.8333, 0.4675], ["N", 0.5, 0.3333, 0.4675], ["N", 0.6667, 0.6667, 0.4675], ["N", 0.8333, 1.0, 0.4675], ["N", 0.6667, 0.1667, 0.4675], ["N", 0.8333, 0.5, 0.4675], ["N", 0.0, 0.8333, 0.4675], ["N", 1.0, 0.3333, 0.4675], ["Ga", 0.1667, 0.6667, 0.4264], ["Ga", 0.3333, 1.0, 0.4264], ["Ga", 0.1667, 0.1667, 0.4264], ["Ga", 0.3333, 0.5, 0.4264], ["Ga", 0.5, 0.8333, 0.4264], ["Ga", 0.5, 0.3333, 0.4264], ["Ga", 0.6667, 0.6667, 0.4264], ["Ga", 0.8333, 1.0, 0.4264], ["Ga", 0.6667, 0.1667, 0.4264], ["Ga", 0.8333, 0.5, 0.4264], ["Ga", 0.0, 0.8333, 0.4264], ["Ga", 1.0, 0.3333, 0.4264], ["N", 0.0, 0.5, 0.4129], ["N", 0.1667, 0.8333, 0.4129], ["N", 0.0, 0.0, 0.4129], ["N", 0.1667, 0.3333, 0.4129], ["N", 0.3333, 0.6667, 0.4129], ["N", 0.3333, 0.1667, 0.4129], ["N", 0.5, 0.5, 0.4129], ["N", 0.6667, 0.8333, 0.4129], ["N", 0.5, 0.0, 0.4129], ["N", 0.6667, 0.3333, 0.4129], ["N", 0.8333, 0.6667, 0.4129], ["N", 0.8333, 0.1667, 0.4129], ["Ga", 0.0, 0.5, 0.3717], ["Ga", 0.1667, 0.8333, 0.3717], ["Ga", 0.0, 0.0, 0.3717], ["Ga", 0.1667, 0.3333, 0.3717], ["Ga", 0.3333, 0.6667, 0.3717], ["Ga", 0.3333, 0.1667, 0.3717], ["Ga", 0.5, 0.5, 0.3717], ["Ga", 0.6667, 0.8333, 0.3717], ["Ga", 0.5, 0.0, 0.3717], ["Ga", 0.6667, 0.3333, 0.3717], ["Ga", 0.8333, 0.6667, 0.3717], ["Ga", 0.8333, 0.1667, 0.3717], ["N", 0.1667, 0.6667, 0.3583], ["N", 0.3333, 1.0, 0.3583], ["N", 0.1667, 0.1667, 0.3583], ["N", 0.3333, 0.5, 0.3583], ["N", 0.5, 0.8333, 0.3583], ["N", 0.5, 0.3333, 0.3583], ["N", 0.6667, 0.6667, 0.3583], ["N", 0.8333, 1.0, 0.3583], ["N", 0.6667, 0.1667, 0.3583], ["N", 0.8333, 0.5, 0.3583], ["N", 0.0, 0.8333, 0.3583], ["N", 1.0, 0.3333, 0.3583], ["H", 0.3333, 1.0, 0.3368], ["H", 0.1667, 0.1667, 0.3368], ["H", 0.3333, 0.5, 0.3368], ["H", 0.5, 0.8333, 0.3368], ["H", 0.6667, 0.6667, 0.3368], ["H", 0.6667, 0.1667, 0.3368], ["H", 0.8333, 0.5, 0.3368], ["H", 0.0, 0.8333, 0.3368], ["H", 1.0, 0.3333, 0.3368], ["Ga", 0.0059, 0.502, 0.9985], ["Ga", 0.1712, 0.8365, 0.9983], ["Ga", 0.9958, 0.9968, 0.0001], ["Ga", 0.167, 0.3316, 0.9997], ["Ga", 0.3374, 0.6709, 0.9997], ["Ga", 0.3353, 0.1632, 0.0001], ["Ga", 0.5023, 0.4994, 0.0018], ["Ga", 0.6695, 0.8396, 0.0011], ["Ga", 0.5043, 0.002, 0.999], ["Ga", 0.6716, 0.3335, 0.9992], ["Ga", 0.8369, 0.6691, 0.9991], ["Ga", 0.8366, 0.1703, 0.9994], ["N", 0.1691, 0.6684, 0.0127], ["N", 0.337, 0.9997, 0.0136], ["N", 0.1681, 0.1649, 0.0129], ["N", 0.3342, 0.5007, 0.0131], ["N", 0.5012, 0.8354, 0.0139], ["N", 0.503, 0.3317, 0.0131], ["N", 0.6696, 0.6694, 0.0134], ["N", 0.8349, 0.0045, 0.0144], ["N", 0.6695, 0.1683, 0.0134], ["N", 0.8375, 0.5014, 0.0124], ["N", 0.0031, 0.8333, 0.0129], ["N", 0.0031, 0.336, 0.0132], ["Ga", 0.1668, 0.667, 0.054], ["Ga", 0.3338, 0.9995, 0.0543], ["Ga", 0.1669, 0.1664, 0.0542], ["Ga", 0.333, 0.5002, 0.0544], ["Ga", 0.5, 0.8338, 0.0546], ["Ga", 0.5006, 0.3325, 0.0545], ["Ga", 0.6677, 0.6675, 0.0545], ["Ga", 0.8338, 0.0011, 0.0549], ["Ga", 0.667, 0.1666, 0.0543], ["Ga", 0.8341, 0.5002, 0.0539], ["Ga", 0.0008, 0.8332, 0.0541], ["Ga", 0.0002, 0.3338, 0.0543], ["N", 0.0, 0.5, 0.0681], ["N", 0.1667, 0.8333, 0.0681], ["N", 0.0, 0.0, 0.0681], ["N", 0.1667, 0.3333, 0.0681], ["N", 0.3333, 0.6667, 0.0681], ["N", 0.3333, 0.1667, 0.0681], ["N", 0.5, 0.5, 0.0681], ["N", 0.6667, 0.8333, 0.0681], ["N", 0.5, 0.0, 0.0681], ["N", 0.6667, 0.3333, 0.0681], ["N", 0.8333, 0.6667, 0.0681], ["N", 0.8333, 0.1667, 0.0681], ["Ga", 0.0, 0.5, 0.1093], ["Ga", 0.1667, 0.8333, 0.1093], ["Ga", 0.0, 0.0, 0.1093], ["Ga", 0.1667, 0.3333, 0.1093], ["Ga", 0.3333, 0.6667, 0.1093], ["Ga", 0.3333, 0.1667, 0.1093], ["Ga", 0.5, 0.5, 0.1093], ["Ga", 0.6667, 0.8333, 0.1093], ["Ga", 0.5, 0.0, 0.1093], ["Ga", 0.6667, 0.3333, 0.1093], ["Ga", 0.8333, 0.6667, 0.1093], ["Ga", 0.8333, 0.1667, 0.1093], ["N", 0.1667, 0.6667, 0.1227], ["N", 0.3333, 1.0, 0.1227], ["N", 0.1667, 0.1667, 0.1227], ["N", 0.3333, 0.5, 0.1227], ["N", 0.5, 0.8333, 0.1227], ["N", 0.5, 0.3333, 0.1227], ["N", 0.6667, 0.6667, 0.1227], ["N", 0.8333, 1.0, 0.1227], ["N", 0.6667, 0.1667, 0.1227], ["N", 0.8333, 0.5, 0.1227], ["N", 0.0, 0.8333, 0.1227], ["N", 1.0, 0.3333, 0.1227], ["Ga", 0.1667, 0.6667, 0.1639], ["Ga", 0.3333, 1.0, 0.1639], ["Ga", 0.1667, 0.1667, 0.1639], ["Ga", 0.3333, 0.5, 0.1639], ["Ga", 0.5, 0.8333, 0.1639], ["Ga", 0.5, 0.3333, 0.1639], ["Ga", 0.6667, 0.6667, 0.1639], ["Ga", 0.8333, 1.0, 0.1639], ["Ga", 0.6667, 0.1667, 0.1639], ["Ga", 0.8333, 0.5, 0.1639], ["Ga", 0.0, 0.8333, 0.1639], ["Ga", 1.0, 0.3333, 0.1639], ["N", 0.0, 0.5, 0.1774], ["N", 0.1667, 0.8333, 0.1774], ["N", 0.0, 0.0, 0.1774], ["N", 0.1667, 0.3333, 0.1774], ["N", 0.3333, 0.6667, 0.1774], ["N", 0.3333, 0.1667, 0.1774], ["N", 0.5, 0.5, 0.1774], ["N", 0.6667, 0.8333, 0.1774], ["N", 0.5, 0.0, 0.1774], ["N", 0.6667, 0.3333, 0.1774], ["N", 0.8333, 0.6667, 0.1774], ["N", 0.8333, 0.1667, 0.1774], ["Ga", 0.0, 0.5, 0.2186], ["Ga", 0.1667, 0.8333, 0.2186], ["Ga", 0.0, 0.0, 0.2186], ["Ga", 0.1667, 0.3333, 0.2186], ["Ga", 0.3333, 0.6667, 0.2186], ["Ga", 0.3333, 0.1667, 0.2186], ["Ga", 0.5, 0.5, 0.2186], ["Ga", 0.6667, 0.8333, 0.2186], ["Ga", 0.5, 0.0, 0.2186], ["Ga", 0.6667, 0.3333, 0.2186], ["Ga", 0.8333, 0.6667, 0.2186], ["Ga", 0.8333, 0.1667, 0.2186], ["N", 0.1667, 0.6667, 0.232], ["N", 0.3333, 1.0, 0.232], ["N", 0.1667, 0.1667, 0.232], ["N", 0.3333, 0.5, 0.232], ["N", 0.5, 0.8333, 0.232], ["N", 0.5, 0.3333, 0.232], ["N", 0.6667, 0.6667, 0.232], ["N", 0.8333, 1.0, 0.232], ["N", 0.6667, 0.1667, 0.232], ["N", 0.8333, 0.5, 0.232], ["N", 0.0, 0.8333, 0.232], ["N", 1.0, 0.3333, 0.232], ["H", 0.3333, 1.0, 0.2535], ["H", 0.1667, 0.1667, 0.2535], ["H", 0.3333, 0.5, 0.2535], ["H", 0.5, 0.8333, 0.2535], ["H", 0.6667, 0.6667, 0.2535], ["H", 0.6667, 0.1667, 0.2535], ["H", 0.8333, 0.5, 0.2535], ["H", 0.0, 0.8333, 0.2535], ["H", 1.0, 0.3333, 0.2535], ["Y", 0.5268, 0.1845, 0.6533], ["O", 0.1526, 0.0777, 0.6947], ["O", 0.8468, 0.4645, 0.8498], ["O", 0.2833, 0.3865, 0.6797], ["Y", 0.5208, 0.8606, 0.653], ["O", 0.9541, 0.5876, 0.7987], ["O", 0.6379, 0.6869, 0.7398], ["O", 0.8409, 0.1805, 0.9605], ["O", 0.6878, 0.0068, 0.9126], ["O", 0.0013, 0.1664, 0.912], ["Y", 0.8485, 0.5151, 0.9348], ["Mg", 0.5523, 0.1107, 0.8297], ["O", 0.1696, 0.4863, 0.908], ["O", 0.3793, 0.8557, 0.9105], ["Y", 0.5023, 0.3256, 0.936], ["O", 0.3214, 0.3152, 0.9145], ["Mg", 0.9449, 0.9754, 0.7731], ["O", 0.1364, 0.3242, 0.6278], ["Mg", 0.3836, 0.5947, 0.8313], ["O", 0.1634, 0.9767, 0.9064], ["O", 0.342, 0.6749, 0.6314], ["O", 0.846, 0.7754, 0.8581], ["O", 0.9172, 0.8212, 0.7991], ["Mg", 0.3009, 0.2639, 0.7105], ["O", 0.5022, 0.1616, 0.9089], ["Mg", 0.5392, 0.9208, 0.8791], ["O", 0.9238, 0.7592, 0.6851], ["O", 0.987, 0.3789, 0.6882], ["O", 0.5744, 0.9174, 0.7406], ["O", 0.518, 0.0075, 0.9603], ["Y", 0.1849, 0.1861, 0.6521], ["O", 0.6484, 0.4421, 0.7517], ["Mg", 0.5249, 0.8494, 0.9381], ["O", 0.9893, 0.8705, 0.7392], ["Y", 0.0459, 0.9859, 0.8317], ["Y", 0.7957, 0.6448, 0.725], ["O", 0.1639, 0.3274, 0.9608], ["O", 0.6153, 0.0748, 0.677], ["O", 0.6779, 0.1899, 0.7973], ["Mg", 0.9792, 0.0129, 0.7158], ["O", 0.84, 0.6801, 0.6296], ["O", 0.5022, 0.4866, 0.63], ["O", 0.2158, 0.7873, 0.7351], ["Mg", 0.255, 0.7986, 0.8348], ["O", 0.5005, 0.2407, 0.8462], ["O", 0.6834, 0.8753, 0.6268], ["Y", 0.1658, 0.3076, 0.7751], ["O", 0.7008, 0.1341, 0.8584], ["O", 0.3336, 0.4181, 0.8049], ["O", 0.0036, 0.0062, 0.6305], ["Mg", 0.6184, 0.3247, 0.7181], ["O", 0.4019, 0.4745, 0.8613], ["Mg", 0.016, 0.8109, 0.8849], ["O", 0.3498, 0.6808, 0.9604], ["O", 0.8176, 0.0139, 0.8021], ["Y", 0.145, 0.1174, 0.937], ["O", 0.1161, 0.1033, 0.7925], ["Y", 0.8134, 0.1742, 0.6984], ["Y", 0.8259, 0.8448, 0.6553], ["Mg", 0.6438, 0.8273, 0.7149], ["O", 0.1371, 0.8703, 0.8498], ["O", 0.9992, 0.2872, 0.8598], ["Y", 0.7346, 0.0846, 0.7639], ["O", 0.8198, 0.6592, 0.9603], ["Y", 0.1925, 0.6966, 0.932], ["Y", 0.694, 0.7905, 0.8182], ["Y", 0.0339, 0.5019, 0.8725], ["O", 0.0145, 0.5138, 0.6285], ["O", 0.9293, 0.1075, 0.7444], ["O", 0.4587, 0.2625, 0.6912], ["O", 0.7002, 0.3488, 0.631], ["Mg", 0.6757, 0.1609, 0.9388], ["O", 0.8222, 0.9778, 0.6921], ["Mg", 0.396, 0.3333, 0.8346], ["Y", 0.5147, 0.52, 0.7726], ["Y", 0.8598, 0.2104, 0.8247], ["O", 0.9707, 0.989, 0.9621], ["O", 0.0134, 0.6487, 0.9022], ["O", 0.336, 0.1586, 0.6293], ["Y", 0.3393, 0.5039, 0.9374], ["O", 0.2004, 0.5964, 0.8376], ["Y", 0.6057, 0.6272, 0.8794], ["Mg", 0.0055, 0.33, 0.9389], ["O", 0.9758, 0.3437, 0.789], ["Mg", 0.6626, 0.6783, 0.9493], ["O", 0.3379, 0.1508, 0.9607], ["O", 0.2104, 0.5458, 0.7604], ["Mg", 0.8451, 0.6255, 0.8279], ["O", 0.479, 0.9988, 0.627], ["O", 0.0169, 0.5051, 0.9587], ["O", 0.5872, 0.7259, 0.6786], ["Mg", 0.8273, 0.0131, 0.9427], ["O", 0.4206, 0.9497, 0.8501], ["Y", 0.166, 0.496, 0.6555], ["O", 0.673, 0.8476, 0.9624], ["O", 0.668, 0.4822, 0.9047], ["Mg", 0.8431, 0.1601, 0.8902], ["Mg", 0.1098, 0.5463, 0.7994], ["O", 0.2492, 0.7946, 0.794], ["O", 0.5069, 0.4973, 0.9626], ["Y", 0.1918, 0.3149, 0.8801], ["Y", 0.0638, 0.7731, 0.7727], ["O", 0.1207, 0.6646, 0.6815], ["Y", 0.676, 0.3189, 0.8769], ["O", 0.5621, 0.7711, 0.854], ["O", 0.8432, 0.3292, 0.9081], ["O", 0.3316, 0.3539, 0.7459], ["Y", 0.0916, 0.5487, 0.7226], ["O", 0.4959, 0.7077, 0.7944], ["O", 0.2199, 0.1684, 0.8531], ["O", 0.7442, 0.2521, 0.7349], ["O", 0.6792, 0.33, 0.9595], ["O", 0.9382, 0.5784, 0.7428], ["Y", 0.8858, 0.5549, 0.6585], ["Y", 0.3793, 0.7675, 0.7642], ["Y", 0.3281, 0.0584, 0.8744], ["Y", 0.5137, 0.4989, 0.6727], ["O", 0.6509, 0.5707, 0.8132], ["O", 0.1931, 0.8472, 0.96], ["Y", 0.7976, 0.4058, 0.7749], ["Mg", 0.3601, 0.9986, 0.939], ["O", 0.7124, 0.4865, 0.6904], ["Y", 0.1353, 0.8587, 0.7014], ["O", 0.5433, 0.6763, 0.9176]]}, "structure_after_r2scan": {"lattice_angstrom": [[9.567, 5.524, 0.0], [-9.567, 5.524, 0.0], [0.0, 0.0, 47.532]], "sites_fractional": [["Ga", 0.9982, 0.5009, 0.5911], ["Ga", 0.1668, 0.8339, 0.5835], ["Ga", 0.0021, 0.0029, 0.5921], ["Ga", 0.165, 0.3342, 0.5902], ["Ga", 0.335, 0.6667, 0.5931], ["Ga", 0.3363, 0.1688, 0.5908], ["Ga", 0.4996, 0.4987, 0.5927], ["Ga", 0.6661, 0.8353, 0.5896], ["Ga", 0.4961, 0.9976, 0.5898], ["Ga", 0.6719, 0.3397, 0.5929], ["Ga", 0.8304, 0.6663, 0.5914], ["Ga", 0.8334, 0.1674, 0.5836], ["N", 0.1684, 0.6667, 0.5772], ["N", 0.3325, 0.0018, 0.5757], ["N", 0.1678, 0.1674, 0.5773], ["N", 0.3331, 0.5009, 0.5777], ["N", 0.4979, 0.8322, 0.5767], ["N", 0.5036, 0.3338, 0.5775], ["N", 0.6655, 0.6676, 0.5773], ["N", 0.8368, 0.0016, 0.5763], ["N", 0.6654, 0.1678, 0.5773], ["N", 0.8344, 0.503, 0.5769], ["N", 0.9989, 0.835, 0.5772], ["N", 0.9992, 0.3359, 0.576], ["Ga", 0.1676, 0.665, 0.5355], ["Ga", 0.3345, 0.0021, 0.5348], ["Ga", 0.1671, 0.1669, 0.5363], ["Ga", 0.3344, 0.5007, 0.5366], ["Ga", 0.499, 0.8323, 0.536], ["Ga", 0.5009, 0.3342, 0.5366], ["Ga", 0.6658, 0.6657, 0.5363], ["Ga", 0.8339, 0.9987, 0.535], ["Ga", 0.665, 0.1676, 0.5355], ["Ga", 0.833, 0.5002, 0.5362], ["Ga", 0.9978, 0.8333, 0.5354], ["Ga", 0.0016, 0.3352, 0.5349], ["N", 0.0, 0.5, 0.5222], ["N", 0.1667, 0.8333, 0.5222], ["N", 0.0, 0.0, 0.5222], ["N", 0.1667, 0.3333, 0.5222], ["N", 0.3333, 0.6667, 0.5222], ["N", 0.3333, 0.1667, 0.5222], ["N", 0.5, 0.5, 0.5222], ["N", 0.6667, 0.8333, 0.5222], ["N", 0.5, 0.0, 0.5222], ["N", 0.6667, 0.3333, 0.5222], ["N", 0.8333, 0.6667, 0.5222], ["N", 0.8333, 0.1667, 0.5222], ["Ga", 0.0, 0.5, 0.481], ["Ga", 0.1667, 0.8333, 0.481], ["Ga", 0.0, 0.0, 0.481], ["Ga", 0.1667, 0.3333, 0.481], ["Ga", 0.3333, 0.6667, 0.481], ["Ga", 0.3333, 0.1667, 0.481], ["Ga", 0.5, 0.5, 0.481], ["Ga", 0.6667, 0.8333, 0.481], ["Ga", 0.5, 0.0, 0.481], ["Ga", 0.6667, 0.3333, 0.481], ["Ga", 0.8333, 0.6667, 0.481], ["Ga", 0.8333, 0.1667, 0.481], ["N", 0.1667, 0.6667, 0.4675], ["N", 0.3333, 1.0, 0.4675], ["N", 0.1667, 0.1667, 0.4675], ["N", 0.3333, 0.5, 0.4675], ["N", 0.5, 0.8333, 0.4675], ["N", 0.5, 0.3333, 0.4675], ["N", 0.6667, 0.6667, 0.4675], ["N", 0.8333, 1.0, 0.4675], ["N", 0.6667, 0.1667, 0.4675], ["N", 0.8333, 0.5, 0.4675], ["N", 0.0, 0.8333, 0.4675], ["N", 1.0, 0.3333, 0.4675], ["Ga", 0.1667, 0.6667, 0.4264], ["Ga", 0.3333, 1.0, 0.4264], ["Ga", 0.1667, 0.1667, 0.4264], ["Ga", 0.3333, 0.5, 0.4264], ["Ga", 0.5, 0.8333, 0.4264], ["Ga", 0.5, 0.3333, 0.4264], ["Ga", 0.6667, 0.6667, 0.4264], ["Ga", 0.8333, 1.0, 0.4264], ["Ga", 0.6667, 0.1667, 0.4264], ["Ga", 0.8333, 0.5, 0.4264], ["Ga", 0.0, 0.8333, 0.4264], ["Ga", 1.0, 0.3333, 0.4264], ["N", 0.0, 0.5, 0.4129], ["N", 0.1667, 0.8333, 0.4129], ["N", 0.0, 0.0, 0.4129], ["N", 0.1667, 0.3333, 0.4129], ["N", 0.3333, 0.6667, 0.4129], ["N", 0.3333, 0.1667, 0.4129], ["N", 0.5, 0.5, 0.4129], ["N", 0.6667, 0.8333, 0.4129], ["N", 0.5, 0.0, 0.4129], ["N", 0.6667, 0.3333, 0.4129], ["N", 0.8333, 0.6667, 0.4129], ["N", 0.8333, 0.1667, 0.4129], ["Ga", 0.0, 0.5, 0.3717], ["Ga", 0.1667, 0.8333, 0.3717], ["Ga", 0.0, 0.0, 0.3717], ["Ga", 0.1667, 0.3333, 0.3717], ["Ga", 0.3333, 0.6667, 0.3717], ["Ga", 0.3333, 0.1667, 0.3717], ["Ga", 0.5, 0.5, 0.3717], ["Ga", 0.6667, 0.8333, 0.3717], ["Ga", 0.5, 0.0, 0.3717], ["Ga", 0.6667, 0.3333, 0.3717], ["Ga", 0.8333, 0.6667, 0.3717], ["Ga", 0.8333, 0.1667, 0.3717], ["N", 0.1667, 0.6667, 0.3583], ["N", 0.3333, 1.0, 0.3583], ["N", 0.1667, 0.1667, 0.3583], ["N", 0.3333, 0.5, 0.3583], ["N", 0.5, 0.8333, 0.3583], ["N", 0.5, 0.3333, 0.3583], ["N", 0.6667, 0.6667, 0.3583], ["N", 0.8333, 1.0, 0.3583], ["N", 0.6667, 0.1667, 0.3583], ["N", 0.8333, 0.5, 0.3583], ["N", 0.0, 0.8333, 0.3583], ["N", 1.0, 0.3333, 0.3583], ["H", 0.3333, 1.0, 0.3368], ["H", 0.1667, 0.1667, 0.3368], ["H", 0.3333, 0.5, 0.3368], ["H", 0.5, 0.8333, 0.3368], ["H", 0.6667, 0.6667, 0.3368], ["H", 0.6667, 0.1667, 0.3368], ["H", 0.8333, 0.5, 0.3368], ["H", 0.0, 0.8333, 0.3368], ["H", 1.0, 0.3333, 0.3368], ["Ga", 0.0023, 0.4995, 0.9987], ["Ga", 0.1685, 0.8341, 0.9988], ["Ga", 0.9925, 0.9945, 0.0007], ["Ga", 0.1636, 0.3292, 1.0], ["Ga", 0.3341, 0.6683, 0.9998], ["Ga", 0.3315, 0.1605, 0.0005], ["Ga", 0.4985, 0.4968, 0.0019], ["Ga", 0.6666, 0.8368, 0.0013], ["Ga", 0.5018, 0.9997, 0.9997], ["Ga", 0.6678, 0.3308, 0.9994], ["Ga", 0.8337, 0.6666, 0.999], ["Ga", 0.8333, 0.168, 0.9998], ["N", 0.1664, 0.666, 0.0129], ["N", 0.3347, 0.9977, 0.0138], ["N", 0.1651, 0.1627, 0.0132], ["N", 0.3313, 0.4988, 0.0132], ["N", 0.4985, 0.8327, 0.014], ["N", 0.4998, 0.3296, 0.0132], ["N", 0.6667, 0.6669, 0.0134], ["N", 0.8316, 0.0022, 0.0146], ["N", 0.6669, 0.1665, 0.0137], ["N", 0.8343, 0.4992, 0.0124], ["N", 0.0001, 0.8308, 0.013], ["N", 0.0, 0.3339, 0.0134], ["Ga", 0.1664, 0.6666, 0.054], ["Ga", 0.3336, 0.9993, 0.0544], ["Ga", 0.1665, 0.1662, 0.0543], ["Ga", 0.3326, 0.5001, 0.0544], ["Ga", 0.4996, 0.8335, 0.0546], ["Ga", 0.5002, 0.3323, 0.0545], ["Ga", 0.6674, 0.6672, 0.0545], ["Ga", 0.8332, 0.0008, 0.0549], ["Ga", 0.6667, 0.1665, 0.0544], ["Ga", 0.8338, 0.5, 0.0538], ["Ga", 0.0003, 0.8328, 0.0541], ["Ga", 0.9998, 0.3336, 0.0543], ["N", 0.0, 0.5, 0.0681], ["N", 0.1667, 0.8333, 0.0681], ["N", 0.0, 0.0, 0.0681], ["N", 0.1667, 0.3333, 0.0681], ["N", 0.3333, 0.6667, 0.0681], ["N", 0.3333, 0.1667, 0.0681], ["N", 0.5, 0.5, 0.0681], ["N", 0.6667, 0.8333, 0.0681], ["N", 0.5, 0.0, 0.0681], ["N", 0.6667, 0.3333, 0.0681], ["N", 0.8333, 0.6667, 0.0681], ["N", 0.8333, 0.1667, 0.0681], ["Ga", 0.0, 0.5, 0.1093], ["Ga", 0.1667, 0.8333, 0.1093], ["Ga", 0.0, 0.0, 0.1093], ["Ga", 0.1667, 0.3333, 0.1093], ["Ga", 0.3333, 0.6667, 0.1093], ["Ga", 0.3333, 0.1667, 0.1093], ["Ga", 0.5, 0.5, 0.1093], ["Ga", 0.6667, 0.8333, 0.1093], ["Ga", 0.5, 0.0, 0.1093], ["Ga", 0.6667, 0.3333, 0.1093], ["Ga", 0.8333, 0.6667, 0.1093], ["Ga", 0.8333, 0.1667, 0.1093], ["N", 0.1667, 0.6667, 0.1227], ["N", 0.3333, 1.0, 0.1227], ["N", 0.1667, 0.1667, 0.1227], ["N", 0.3333, 0.5, 0.1227], ["N", 0.5, 0.8333, 0.1227], ["N", 0.5, 0.3333, 0.1227], ["N", 0.6667, 0.6667, 0.1227], ["N", 0.8333, 1.0, 0.1227], ["N", 0.6667, 0.1667, 0.1227], ["N", 0.8333, 0.5, 0.1227], ["N", 0.0, 0.8333, 0.1227], ["N", 1.0, 0.3333, 0.1227], ["Ga", 0.1667, 0.6667, 0.1639], ["Ga", 0.3333, 1.0, 0.1639], ["Ga", 0.1667, 0.1667, 0.1639], ["Ga", 0.3333, 0.5, 0.1639], ["Ga", 0.5, 0.8333, 0.1639], ["Ga", 0.5, 0.3333, 0.1639], ["Ga", 0.6667, 0.6667, 0.1639], ["Ga", 0.8333, 1.0, 0.1639], ["Ga", 0.6667, 0.1667, 0.1639], ["Ga", 0.8333, 0.5, 0.1639], ["Ga", 0.0, 0.8333, 0.1639], ["Ga", 1.0, 0.3333, 0.1639], ["N", 0.0, 0.5, 0.1774], ["N", 0.1667, 0.8333, 0.1774], ["N", 0.0, 0.0, 0.1774], ["N", 0.1667, 0.3333, 0.1774], ["N", 0.3333, 0.6667, 0.1774], ["N", 0.3333, 0.1667, 0.1774], ["N", 0.5, 0.5, 0.1774], ["N", 0.6667, 0.8333, 0.1774], ["N", 0.5, 0.0, 0.1774], ["N", 0.6667, 0.3333, 0.1774], ["N", 0.8333, 0.6667, 0.1774], ["N", 0.8333, 0.1667, 0.1774], ["Ga", 0.0, 0.5, 0.2186], ["Ga", 0.1667, 0.8333, 0.2186], ["Ga", 0.0, 0.0, 0.2186], ["Ga", 0.1667, 0.3333, 0.2186], ["Ga", 0.3333, 0.6667, 0.2186], ["Ga", 0.3333, 0.1667, 0.2186], ["Ga", 0.5, 0.5, 0.2186], ["Ga", 0.6667, 0.8333, 0.2186], ["Ga", 0.5, 0.0, 0.2186], ["Ga", 0.6667, 0.3333, 0.2186], ["Ga", 0.8333, 0.6667, 0.2186], ["Ga", 0.8333, 0.1667, 0.2186], ["N", 0.1667, 0.6667, 0.232], ["N", 0.3333, 1.0, 0.232], ["N", 0.1667, 0.1667, 0.232], ["N", 0.3333, 0.5, 0.232], ["N", 0.5, 0.8333, 0.232], ["N", 0.5, 0.3333, 0.232], ["N", 0.6667, 0.6667, 0.232], ["N", 0.8333, 1.0, 0.232], ["N", 0.6667, 0.1667, 0.232], ["N", 0.8333, 0.5, 0.232], ["N", 0.0, 0.8333, 0.232], ["N", 1.0, 0.3333, 0.232], ["H", 0.3333, 1.0, 0.2535], ["H", 0.1667, 0.1667, 0.2535], ["H", 0.3333, 0.5, 0.2535], ["H", 0.5, 0.8333, 0.2535], ["H", 0.6667, 0.6667, 0.2535], ["H", 0.6667, 0.1667, 0.2535], ["H", 0.8333, 0.5, 0.2535], ["H", 0.0, 0.8333, 0.2535], ["H", 1.0, 0.3333, 0.2535], ["Y", 0.5224, 0.1778, 0.6537], ["O", 0.1422, 0.0656, 0.6944], ["O", 0.8327, 0.4545, 0.8504], ["O", 0.2784, 0.3772, 0.6798], ["Y", 0.5164, 0.854, 0.6533], ["O", 0.9458, 0.5747, 0.7991], ["O", 0.6256, 0.673, 0.7398], ["O", 0.8334, 0.1752, 0.961], ["O", 0.678, 0.9979, 0.9131], ["O", 0.9892, 0.1568, 0.913], ["Y", 0.8378, 0.5053, 0.9348], ["Mg", 0.5376, 0.0959, 0.83], ["O", 0.1563, 0.4757, 0.9084], ["O", 0.3709, 0.8498, 0.9111], ["Y", 0.4917, 0.3184, 0.9362], ["O", 0.3089, 0.3059, 0.9152], ["Mg", 0.9336, 0.962, 0.7738], ["O", 0.1347, 0.32, 0.6279], ["Mg", 0.369, 0.5774, 0.831], ["O", 0.1443, 0.9608, 0.9063], ["O", 0.3355, 0.6707, 0.6319], ["O", 0.8314, 0.7608, 0.8583], ["O", 0.908, 0.8076, 0.7994], ["Mg", 0.2917, 0.2516, 0.7104], ["O", 0.4895, 0.1519, 0.9095], ["Mg", 0.5293, 0.9077, 0.8792], ["O", 0.9115, 0.7465, 0.6854], ["O", 0.9851, 0.3648, 0.6892], ["O", 0.5663, 0.9071, 0.7411], ["O", 0.5134, 0.0022, 0.9611], ["Y", 0.1808, 0.1798, 0.6521], ["O", 0.6358, 0.4281, 0.7514], ["Mg", 0.5171, 0.8431, 0.9385], ["O", 0.9796, 0.8586, 0.7395], ["Y", 0.0328, 0.9695, 0.8325], ["Y", 0.7838, 0.6315, 0.7253], ["O", 0.1576, 0.3228, 0.9613], ["O", 0.6113, 0.0677, 0.6771], ["O", 0.6651, 0.1767, 0.7978], ["Mg", 0.9715, 0.0032, 0.7164], ["O", 0.8375, 0.6771, 0.6296], ["O", 0.4984, 0.4847, 0.6301], ["O", 0.2045, 0.773, 0.7351], ["Mg", 0.2443, 0.7843, 0.8345], ["O", 0.483, 0.2233, 0.8468], ["O", 0.6797, 0.8701, 0.6272], ["Y", 0.1497, 0.2904, 0.7749], ["O", 0.6876, 0.1227, 0.8588], ["O", 0.3186, 0.4, 0.8048], ["O", 0.9989, 0.0014, 0.6308], ["Mg", 0.6096, 0.3117, 0.7181], ["O", 0.3888, 0.4587, 0.8612], ["Mg", 0.0012, 0.7944, 0.8847], ["O", 0.342, 0.6746, 0.9604], ["O", 0.8018, 0.997, 0.8022], ["Y", 0.1357, 0.1062, 0.9369], ["O", 0.1016, 0.0913, 0.7938], ["Y", 0.8076, 0.1635, 0.6994], ["Y", 0.8213, 0.839, 0.6557], ["Mg", 0.6346, 0.8165, 0.7154], ["O", 0.1234, 0.8521, 0.8501], ["O", 0.9847, 0.2745, 0.8605], ["Y", 0.7259, 0.0756, 0.7645], ["O", 0.8114, 0.6514, 0.9603], ["Y", 0.1822, 0.6907, 0.9321], ["Y", 0.6801, 0.7725, 0.8173], ["Y", 0.0202, 0.4896, 0.8725], ["O", 0.0072, 0.5054, 0.6289], ["O", 0.9222, 0.0983, 0.7451], ["O", 0.4489, 0.2484, 0.6914], ["O", 0.6942, 0.3442, 0.6313], ["Mg", 0.6682, 0.155, 0.9389], ["O", 0.8134, 0.9656, 0.6929], ["Mg", 0.3741, 0.311, 0.8348], ["Y", 0.499, 0.5026, 0.7723], ["Y", 0.8462, 0.1935, 0.8252], ["O", 0.9639, 0.9852, 0.9629], ["O", 0.0026, 0.6363, 0.9025], ["O", 0.3342, 0.156, 0.6294], ["Y", 0.3297, 0.4974, 0.9372], ["O", 0.187, 0.5813, 0.8377], ["Y", 0.594, 0.6145, 0.8792], ["Mg", 0.9985, 0.3232, 0.9393], ["O", 0.96, 0.3263, 0.7895], ["Mg", 0.6545, 0.6715, 0.9491], ["O", 0.3293, 0.1438, 0.9612], ["O", 0.1954, 0.532, 0.761], ["Mg", 0.8353, 0.6135, 0.8278], ["O", 0.473, 0.9919, 0.6274], ["O", 0.0085, 0.5, 0.959], ["O", 0.5777, 0.7167, 0.6789], ["Mg", 0.8207, 0.0084, 0.9429], ["O", 0.408, 0.9341, 0.8509], ["Y", 0.1579, 0.4882, 0.6562], ["O", 0.6664, 0.8411, 0.9626], ["O", 0.6559, 0.4711, 0.9049], ["Mg", 0.8309, 0.1511, 0.8907], ["Mg", 0.0964, 0.5276, 0.7995], ["O", 0.2437, 0.7889, 0.7939], ["O", 0.4979, 0.4915, 0.9627], ["Y", 0.1783, 0.3023, 0.8806], ["Y", 0.0543, 0.7602, 0.7731], ["O", 0.1079, 0.6513, 0.6819], ["Y", 0.6612, 0.3068, 0.8769], ["O", 0.5511, 0.7561, 0.8535], ["O", 0.8283, 0.3181, 0.9085], ["O", 0.3169, 0.3361, 0.7461], ["Y", 0.0789, 0.5355, 0.7232], ["O", 0.4795, 0.6886, 0.7943], ["O", 0.2028, 0.1508, 0.8545], ["O", 0.7374, 0.2425, 0.7352], ["O", 0.6693, 0.3233, 0.9598], ["O", 0.926, 0.5662, 0.7434], ["Y", 0.8775, 0.5485, 0.6586], ["Y", 0.3685, 0.7543, 0.7642], ["Y", 0.3141, 0.0404, 0.8754], ["Y", 0.5068, 0.4911, 0.673], ["O", 0.6436, 0.5562, 0.8111], ["O", 0.1887, 0.8423, 0.9606], ["Y", 0.7834, 0.3944, 0.7759], ["Mg", 0.3566, 0.9926, 0.9401], ["O", 0.7021, 0.474, 0.6903], ["Y", 0.123, 0.8455, 0.7019], ["O", 0.535, 0.6678, 0.9173]]}, "definitions": "The barrier for holes is the channel's valence edge less the insulator's, and that for electrons is the insulator's conduction edge less the channel's. By our own rule, the glass's valence edge passes over one filled level for every 20 anions, which in oxides usually puts it 0.2 to 0.7 eV under the highest, and with nitrogen can put it further. Its conduction edge passes over up to as many empty levels that are spread over fewer than ten atoms.", "run_times": ["r²SCAN and HSE06 on the channel's crystal (4 atoms): 11 s on 16 vCPUs (Intel Xeon).", "melt, quench and vibrations of the glass with PET-MAD, 6 runs (108 atoms): 1,832 to 1,926 s each on 4 vCPUs (AMD EPYC).", "r²SCAN relaxation of the glass in the DFT code, 6 runs (108 atoms): 109 to 269 s each on 16 vCPUs (AMD EPYC, Intel Xeon).", "levels of the glass in the DFT code, once with HSE06 and twice with dielectric-dependent PBE0, 6 runs (108 atoms): 342 to 834 s each on 16 vCPUs (AMD EPYC, Intel Xeon).", "melt and quench of the insulator on the channel with PET-MAD, 10 runs (292 atoms): 548 to 1,705 s each on 16 vCPUs (AMD EPYC, Intel Xeon).", "r²SCAN relaxation of the stack in the DFT code, 10 runs (382 atoms): 461 to 1,445 s each on 16 vCPUs (Intel Xeon)."]}